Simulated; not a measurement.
{"formula": "Li2CeO3", "space_group": "Cmmm", "property": "effective masses", "method": {"name": "r²SCAN without spin–orbit coupling or phonons, as the bare bands' conductivity masses, averaged over each edge's carriers at 300 K", "program": "The DFT code and BoltzTraP2 26.3.1"}, "notes": ["A carrier's mass is the harmonic mean over directions.", "The distance to the next band is the least at one k-point, among the states within 0.1 eV of the edge.", "A density-of-states mass gives the effective density of states at 300 K, and can lie under the conductivity mass where a band isn't parabolic.", "Values are capped at 50 mₑ. A heavier mass is only rough, and the interpolation's noise can make it far too light.", "Coordinates of k are in the reciprocal axes of the conventional cell.", "The remaining notes are on the crystal's structure and ground state.", "The gap in r²SCAN is typically 20 to 30% too narrow, by our tests."], "caution": "Some of these results are doubtful; see the notes after them.", "values": {"electron_mass_mₑ": 30, "electron_masses_by_direction_mₑ": {"along c": 16, "along a": 39, "along b": "over 50"}, "electron_density_of_states_mass_mₑ": 26, "effective_density_of_conduction_states_at_300_K_per_cm3": 3.3e+21, "conduction_bottom_at": "near k = (0.59, 0, 0)", "distance_to_the_next_conduction_band_eV": 0.07, "hole_mass_mₑ": 1.1, "hole_masses_by_direction_mₑ": {"along a": 0.42, "along b": 5.5, "along c": 6.3}, "hole_density_of_states_mass_mₑ": 3.4, "effective_density_of_valence_states_at_300_K_per_cm3": 1.5e+20, "valence_top_at": "Γ", "distance_to_the_next_valence_band_eV": 0.02}, "structure": {"cell": {"a": 4.483, "b": 9.512, "c": 3.537}, "sites": [["Li", "4i", 0, 0.1558, 0], ["Ce", "2c", 0.5, 0, 0.5], ["O", "2d", 0, 0, 0.5], ["O", "4i", 0, 0.3549, 0]], "relaxed_in": "r²SCAN", "starting_structure": "a calculated one from the Materials Project"}, "ground_state": {"method": "r²SCAN", "program": "dft", "energy_above_hull_meV_per_atom": 35, "magnetic_order": "none"}, "notes_on_the_results": {"notes": ["Electrons, whose edge lies at a point near k = (0.59, 0, 0): 15.5 mₑ along c, 39.0 along a and 90 along b, with a harmonic mean of 29.6. Their density-of-states mass, with all bands and valleys, is 26.1 mₑ. At the edge's own wavevector, the next band lies 0.18 eV higher. Among the states within 0.1 eV of the edge, that vertical distance falls to about 0.07 eV.", "HSE06 puts the conduction bottom at zone-boundary point k = (0.5, 0.5, 0.5), so the electrons' masses may differ from these.", "With spin–orbit coupling the valence top is at the zone-boundary point k = (0, 0, 0.5), so the holes' masses may differ from these.", "The conduction band may be cerium's 4f, which r²SCAN misplaces.", "A check of the slopes at some points suggests that the interpolation makes the holes about 8% too heavy.", "The remaining notes are on the crystal's structure and ground state.", "Learned potentials relaxed some other structures of this formula and put them higher, and DFT didn't calculate them, so one may still be lower."], "on_the_method": {"known_error": "We have no test on bands as narrow as its electrons', whose masses depend strongly on the functional, and whose real carriers often hop as small polarons."}}, "run_times": {"this_property": ["r²SCAN single point with band energies, 5 runs (6 atoms, 120 k-points): from 6 s (bands at 137 k-points) to 9 s (bands at 320 k-points) on 4 vCPUs, summing to 37 s.", "BoltzTraP2, band interpolation and Boltzmann transport (6 atoms, 9 bands, 645 irreducible k-points): 17 s on 4 vCPUs (AMD EPYC).", "Together these used 3.6 vCPU-minutes."]}}